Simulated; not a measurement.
{"formula": "MnFe3Cr2(PO4)6", "space_group": "P1", "property": "orbital make-up of the electronic states", "method": {"name": "r²SCAN+U (U = 1.7 eV on Mn, 2.5 eV on Fe and 1 eV on Cr), with Löwdin's projections of the states", "program": "our DFT code", "known_error": "In our tests on eleven compounds of Cr to Ni, VASP's U, which acts on other orbitals than our DFT code's, gave the d states 1 to 9 points more of the valence edge, in one made the lowest empty state another band's, and moved the d states' centre up by up to 0.4 eV and the anion's p down by up to 0.6 in the five where those were compared, while another choice of orbitals often changes a share by 10 to 60% of itself."}, "notes": ["Our DFT code projects the states on free atoms' orbitals, made orthogonal by Löwdin's method, and our own script averages over energy, so counts and shares are approximate.", "A shell's centre is the mean energy of the middle 80% of its filled states, over all its element's atoms, and its marks are the means around their 10% and 90% points. Its count includes its share of the bonds, so a formally empty shell has one too.", "What a shell has below the lowest energy that is counted, as in the 2s bands of N, O and F, is left out, so its count can be short.", "Energies are from the valence-band top, and states are counted down to −12 eV. A shell may have gaps between its marks, so its centre is a mean and needn't be a level. Weight in a distant band can pull a mark far out, and the centre too.", "The U lowers the filled states of the shell that it acts on and raises the empty ones, so these figures depend on its size.", "The shares of the highest filled and the lowest empty state are means over any states that are degenerate with them. Those within 0.3 eV can differ, since a flatter band nearby can outweigh that state.", "The rest of the states lies in shells that aren't named, such as most elements' outer s, or in no orbital, as between the atoms. Most metals' empty p shells aren't projected on, so their neighbours' counts and shares take in part of that weight.", "The remaining notes are on the crystal's structure and ground state.", "In our tests on oxides, the gap in r²SCAN with a U missed measured ones by 0.5 eV on average, and was about as often too wide as too narrow.", "r²SCAN+U can choose the wrong magnetic order, or give one to a crystal that really has none.", "With a U, an order of the d orbitals can distort a crystal far more than it really does."], "caution": "The crystal's structure or ground state is in some doubt; see the notes after the results.", "values": {"filled_shells": {"Mn 3d": {"electrons_per_atom": 4.9, "centre_eV": -3.69, "lower_mark_eV": -6.7, "upper_mark_eV": -0.7}, "Fe 3d": {"electrons_per_atom": 5.6, "centre_eV": -6.26, "lower_mark_eV": -8.4, "upper_mark_eV": -2.3}, "Cr 3d": {"electrons_per_atom": 4.0, "centre_eV": -3.15, "lower_mark_eV": -6.6, "upper_mark_eV": -1.3}, "P 3p": {"electrons_per_atom": 1.0, "centre_eV": -5.98, "lower_mark_eV": -7.8, "upper_mark_eV": -3.0}, "O 2p": {"electrons_per_atom": 5.1, "centre_eV": -3.77, "lower_mark_eV": -7.7, "upper_mark_eV": -1.2}}, "shares_within_0.3_eV_of_the_valence_band_top_percent": {"O 2p": 50, "Mn 3d": 40, "Fe 3d": 2, "P 3p": 1, "Cr 3d": 1, "the rest": 6}, "shares_within_0.3_eV_of_the_conduction_band_bottom_percent": {"Mn 3d": 57, "O 2p": 27, "Fe 3d": 3, "Cr 3d": 2, "P 3p": 2, "the rest": 9}, "shares_of_the_highest_filled_state_percent": {"O 2p": 53, "Mn 3d": 39, "P 3p": 1, "Fe 3d": 1, "the rest": 5}, "shares_of_the_lowest_empty_state_percent": {"Mn 3d": 56, "O 2p": 23, "Fe 3d": 6, "Cr 3d": 2, "P 3p": 2, "the rest": 10}, "other_spins_edge_below_the_valence_band_top_eV": 0.73, "other_spins_edge_above_the_conduction_band_bottom_eV": 0.55, "top_and_bottom_have_opposite_spins": false}, "structure": {"cell": {"a": 8.241, "b": 8.297, "c": 8.349, "alpha": 61.59, "beta": 62.23, "gamma": 62.16}, "sites": [["Mn", "1a", 0, 0, 0], ["Fe", "1a", 0.2123, 0.2071, 0.2088], ["Fe", "1a", 0.5083, 0.4991, 0.5001], ["Fe", "1a", 0.7114, 0.7095, 0.7081], ["Cr", "1a", 0.3592, 0.3538, 0.3559], ["Cr", "1a", 0.8604, 0.8525, 0.8529], ["P", "1a", 0.1102, 0.4013, 0.8066], ["P", "1a", 0.3096, 0.9014, 0.6015], ["P", "1a", 0.4048, 0.8066, 0.1037], ["P", "1a", 0.6105, 0.3057, 0.9069], ["P", "1a", 0.8063, 0.1038, 0.4069], ["P", "1a", 0.9111, 0.6051, 0.3055], ["O", "1a", 0.0369, 0.2424, 0.8523], ["O", "1a", 0.1049, 0.9116, 0.7484], ["O", "1a", 0.1154, 0.4514, 0.2893], ["O", "1a", 0.1875, 0.3591, 0.9592], ["O", "1a", 0.2471, 0.8513, 0.0293], ["O", "1a", 0.2607, 0.4179, 0.6021], ["O", "1a", 0.2973, 0.1074, 0.4489], ["O", "1a", 0.3622, 0.9613, 0.1773], ["O", "1a", 0.3627, 0.7476, 0.5218], ["O", "1a", 0.4188, 0.6015, 0.2581], ["O", "1a", 0.4572, 0.2888, 0.1094], ["O", "1a", 0.4615, 0.8574, 0.6826], ["O", "1a", 0.5394, 0.3489, 0.7493], ["O", "1a", 0.6014, 0.2601, 0.4246], ["O", "1a", 0.6093, 0.7928, 0.9509], ["O", "1a", 0.686, 0.4599, 0.8656], ["O", "1a", 0.7562, 0.5334, 0.3396], ["O", "1a", 0.7682, 0.1009, 0.9187], ["O", "1a", 0.7944, 0.9494, 0.6125], ["O", "1a", 0.8401, 0.0291, 0.2593], ["O", "1a", 0.866, 0.6728, 0.4645], ["O", "1a", 0.9261, 0.7642, 0.1009], ["O", "1a", 0.9541, 0.605, 0.7943], ["O", "1a", 0.9636, 0.1793, 0.361]], "relaxed_in": "r²SCAN+U (U = 1.7 eV on Mn, 2.5 eV on Fe and 1 eV on Cr)", "starting_structure": "a calculated one from the Materials Project"}, "ground_state": {"method": "r²SCAN+U", "program": "our DFT code", "energy_above_hull_meV_per_atom": 55, "magnetic_order": "ferrimagnetic"}, "notes_on_the_results": {"notes": ["The remaining notes are on the crystal's structure and ground state.", "The crystal's relaxation began in space group R3 with 36 atoms in the primitive cell, and didn't keep that symmetry.", "The electrons with a U may settle in several states, and this is the lowest that a search found in this cell."]}, "run_times": {"this_property": ["Our DFT code, r²SCAN+U single point with density of states (36 atoms, 4×4×4 k-mesh, 8×8×8 k-mesh for the density of states, spin-polarised): 13 min on 16 vCPUs (AMD EPYC)."]}}